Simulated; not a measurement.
{"series": "Ions by the loss of CO from MI(CO)3, in the gas", "what_changes": "the central atom, M", "about": "These values are gathered from the members' own records, and the series may have further members that aren't given here. A pair of members is compared in the methods that have both. The methods disagree on it if two put it in opposite orders, each by more than any stated margin, and it's otherwise too close to tell if one is within that margin. Signs are counted likewise. A percentage is null where the mean size is within the margin. Agreement between methods doesn't show that they're right.", "quantities": [{"quantity": "the threshold at 0 K of dissociative ionisation, in eV", "methods_and_checks": ["A threshold is the least energy that an electron has to bring for the parts at rest, with no barrier or resonance calculated, and a negative one means that the step gives out energy. Single points in PySCF, in a triple-zeta basis with diffuse functions (quadruple zeta for CCSD(T)), on ωB97X-D3(BJ) structures, with a shared spin–orbit shift and, unless the value is vertical, zero-point energy. A member may never have been made. Each ion has the lowest form that any start reached. Other isomers weren't searched for, and may lie lower. The check that follows covers only the members that are marked as within it. On 16 measured thresholds of dissociative ionisation (of halomethanes, three hydrides and three carbonyls), ωB97M-V is off by a mean of 0.25 eV (2.1%), which passes the limit of 3% that was set beforehand, as do its trends."], "members": [{"member": "e⁻ + MnI(CO)3 → MnI(CO)2⁺ + CO + 2 e⁻", "note": "ωB97M-V is 0.55 eV from CCSD(T) for this value, so the main value is unsure. CCSD(T) is unsure, since its triples move it by 1.61 eV for this value. Its own record has more doubts.", "ωB97M-V": 7.43, "PBE0-D3(BJ)": 7.86, "r²SCAN-D4": 9.07, "B2GP-PLYP-D3(BJ)": 8.4, "CCSD(T)": 7.98}, {"member": "e⁻ + FeI(CO)3 → FeI(CO)2⁺ + CO + 2 e⁻", "note": "The methods disagree on the spin of FeI(CO)3: the quartet is lower in ωB97M-V, by up to 0.02 eV. The relaxed FeI(CO)3 is taken as the doublet in every method. ωB97M-V is 0.48 eV from CCSD(T) for this value, so the main value is unsure. Its own record has more doubts.", "ωB97M-V": 8.33, "PBE0-D3(BJ)": 8.73, "r²SCAN-D4": 9.54, "B2GP-PLYP-D3(BJ)": 9.37, "CCSD(T)": 8.81}, {"member": "e⁻ + RuI(CO)3 → RuI(CO)2⁺ + CO + 2 e⁻", "ωB97M-V": 9.64, "PBE0-D3(BJ)": 9.84, "r²SCAN-D4": 9.84, "B2GP-PLYP-D3(BJ)": 9.72, "CCSD(T)": 9.59}, {"member": "e⁻ + CoI(CO)3 → CoI(CO)2⁺ + CO + 2 e⁻", "note": "The methods disagree on the spin of CoI(CO)3: the singlet is lower in B2GP-PLYP-D3(BJ), by up to 0.24 eV. The relaxed CoI(CO)3 is taken as the triplet in every method. The methods disagree on the spin of CoI(CO)2⁺: the doublet is lower in B2GP-PLYP-D3(BJ), by up to 0.40 eV. The relaxed CoI(CO)2⁺ is taken as the quartet in every method. Its own record has more doubts.", "ωB97M-V": 9.26, "PBE0-D3(BJ)": 9.47, "r²SCAN-D4": 9.98, "B2GP-PLYP-D3(BJ)": 10.17, "CCSD(T)": 9.6}, {"member": "e⁻ + RhI(CO)3 → RhI(CO)2⁺ + CO + 2 e⁻", "ωB97M-V": 10.13, "PBE0-D3(BJ)": 10.28, "r²SCAN-D4": 10.3, "B2GP-PLYP-D3(BJ)": 10.56, "CCSD(T)": 10.23}, {"member": "e⁻ + IrI(CO)3 → IrI(CO)2⁺ + CO + 2 e⁻", "ωB97M-V": 10.48, "PBE0-D3(BJ)": 10.63, "r²SCAN-D4": 10.62, "B2GP-PLYP-D3(BJ)": 10.74, "CCSD(T)": 10.52}], "agreement": {"margin": 0.05, "all methods": {"on_each_member's_sign": {"agree": 6, "disagree": 0}, "on_each_pair's_order": {"agree": 14, "disagree": 1}}, "PBE0-D3(BJ) against ωB97M-V": {"on_each_member's_sign": {"agree": 6, "disagree": 0}, "on_each_pair's_order": {"agree": 15, "disagree": 0}, "mean_difference": 0.257, "mean_absolute_difference_as_percent_of_the_mean_size": 2.8, "mean_absolute_difference_in_changes_between_members_as_percent_of_their_mean_size": 10.3}, "r²SCAN-D4 against ωB97M-V": {"on_each_member's_sign": {"agree": 6, "disagree": 0}, "on_each_pair's_order": {"agree": 14, "disagree": 1}, "mean_difference": 0.68, "mean_absolute_difference_as_percent_of_the_mean_size": 7.4, "mean_absolute_difference_in_changes_between_members_as_percent_of_their_mean_size": 53.0}, "B2GP-PLYP-D3(BJ) against ωB97M-V": {"on_each_member's_sign": {"agree": 6, "disagree": 0}, "on_each_pair's_order": {"agree": 14, "disagree": 1}, "mean_difference": 0.615, "mean_absolute_difference_as_percent_of_the_mean_size": 6.7, "mean_absolute_difference_in_changes_between_members_as_percent_of_their_mean_size": 35.2}, "CCSD(T) against ωB97M-V": {"on_each_member's_sign": {"agree": 6, "disagree": 0}, "on_each_pair's_order": {"agree": 14, "disagree": 0, "too_close_to_tell": 1}, "mean_difference": 0.243, "mean_absolute_difference_as_percent_of_the_mean_size": 2.8, "mean_absolute_difference_in_changes_between_members_as_percent_of_their_mean_size": 21.7}}}, {"quantity": "the threshold at 0 K of dissociative attachment, with the electron on what remains, in eV", "methods_and_checks": ["A threshold is the least energy that an electron has to bring for the parts at rest, with no barrier or resonance calculated, and a negative one means that the step gives out energy. Single points in PySCF, in a triple-zeta basis with diffuse functions (quadruple zeta for CCSD(T)), on ωB97X-D3(BJ) structures, with a shared spin–orbit shift and, unless the value is vertical, zero-point energy. A member may never have been made. Each ion has the lowest form that any start reached. Other isomers weren't searched for, and may lie lower. Thresholds of attachment aren't checked against measurements."], "members": [{"member": "e⁻ + MnI(CO)3 → MnI(CO)2⁻ + CO", "note": "ωB97M-V is 0.55 eV from CCSD(T) for this value, so the main value is unsure. CCSD(T) is unsure, since its triples move it by 0.89 eV for this value. Its own record has more doubts.", "ωB97M-V": -1.18, "PBE0-D3(BJ)": -1.15, "r²SCAN-D4": -0.55, "B2GP-PLYP-D3(BJ)": 0.09, "CCSD(T)": -0.63}, {"member": "e⁻ + FeI(CO)3 → FeI(CO)2⁻ + CO", "note": "The methods disagree on the spin of FeI(CO)3: the quartet is lower in ωB97M-V, by up to 0.02 eV. The relaxed FeI(CO)3 is taken as the doublet in every method. The double hybrid lies 0.74 eV outside the other functionals' range for this value. Either side may be wrong, as where one determinant describes a species badly. Its own record has more doubts.", "ωB97M-V": -1.34, "PBE0-D3(BJ)": -1.26, "r²SCAN-D4": -1.21, "B2GP-PLYP-D3(BJ)": -0.47, "CCSD(T)": -1.22}, {"member": "e⁻ + RuI(CO)3 → RuI(CO)2⁻ + CO", "note": "ωB97M-V is 0.39 eV from CCSD(T) for this value, so the main value is unsure.", "ωB97M-V": -1.31, "PBE0-D3(BJ)": -1.23, "r²SCAN-D4": -1.33, "B2GP-PLYP-D3(BJ)": -1.78, "CCSD(T)": -1.69}, {"member": "e⁻ + CoI(CO)3 → CoI(CO)2⁻ + CO", "note": "The methods disagree on the spin of CoI(CO)3: the singlet is lower in B2GP-PLYP-D3(BJ), by up to 0.24 eV. The relaxed CoI(CO)3 is taken as the triplet in every method. In ωB97M-V, CoI(CO)2⁻ is a mixture of spins (⟨S²⟩ is 0.98, against 0.75 for a pure doublet), and no energy is corrected for that.", "ωB97M-V": -0.79, "PBE0-D3(BJ)": -0.82, "r²SCAN-D4": -1.0, "B2GP-PLYP-D3(BJ)": -0.39, "CCSD(T)": -1.03}, {"member": "e⁻ + RhI(CO)3 → RhI(CO)2⁻ + CO", "ωB97M-V": -0.96, "PBE0-D3(BJ)": -0.88, "r²SCAN-D4": -0.95, "B2GP-PLYP-D3(BJ)": -1.02, "CCSD(T)": -1.01}, {"member": "e⁻ + IrI(CO)3 → IrI(CO)2⁻ + CO", "ωB97M-V": -0.63, "PBE0-D3(BJ)": -0.54, "r²SCAN-D4": -0.62, "B2GP-PLYP-D3(BJ)": -0.65, "CCSD(T)": -0.73}], "agreement": {"margin": 0.05, "all methods": {"on_each_member's_sign": {"agree": 5, "disagree": 1}, "on_each_pair's_order": {"agree": 7, "disagree": 6, "too_close_to_tell": 2}}, "PBE0-D3(BJ) against ωB97M-V": {"on_each_member's_sign": {"agree": 6, "disagree": 0}, "on_each_pair's_order": {"agree": 14, "disagree": 0, "too_close_to_tell": 1}, "mean_difference": 0.055, "mean_absolute_difference_as_percent_of_the_mean_size": 6.3, "mean_absolute_difference_in_changes_between_members_as_percent_of_their_mean_size": 14.1}, "r²SCAN-D4 against ωB97M-V": {"on_each_member's_sign": {"agree": 6, "disagree": 0}, "on_each_pair's_order": {"agree": 10, "disagree": 3, "too_close_to_tell": 2}, "mean_difference": 0.0917, "mean_absolute_difference_as_percent_of_the_mean_size": 16.3, "mean_absolute_difference_in_changes_between_members_as_percent_of_their_mean_size": 87.2}, "B2GP-PLYP-D3(BJ) against ωB97M-V": {"on_each_member's_sign": {"agree": 5, "disagree": 1}, "on_each_pair's_order": {"agree": 8, "disagree": 6, "too_close_to_tell": 1}, "mean_difference": 0.332, "mean_absolute_difference_as_percent_of_the_mean_size": 49.8, "mean_absolute_difference_in_changes_between_members_as_percent_of_their_mean_size": 223.5}, "CCSD(T) against ωB97M-V": {"on_each_member's_sign": {"agree": 6, "disagree": 0}, "on_each_pair's_order": {"agree": 10, "disagree": 3, "too_close_to_tell": 2}, "mean_difference": -0.0167, "mean_absolute_difference_as_percent_of_the_mean_size": 23.2, "mean_absolute_difference_in_changes_between_members_as_percent_of_their_mean_size": 108.4}}}]}